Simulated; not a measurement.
{"formula": "YRh4ZnAl2", "space_group": "P4/mmm", "property": "optical response and colour of a metal", "method": {"name": "r²SCAN", "program": "dft", "known_error": "In our tests on 21 metals, its reflectance near 633 nm missed the measured one by 4 percentage points in the median, but by 19 to 28 in copper, TiN and AuAl₂, and in an earlier test by 38 in VN."}, "notes": ["The spectrum is that of independent particles, without local fields or spin–orbit coupling. The free electrons' damping isn't calculated, but taken as 0.1 eV. The transitions between bands are smeared by 0.1 eV, and their lifetimes, which would smooth peaks and dips, are left out.", "A reflectance is a flat surface's at normal incidence, and the colour is that of its mirror reflection in daylight. They and ε are means over polarisations. The film is free-standing and has that mean ε, and the sunlight is AM1.5G. The sphere is far smaller than the wavelength, and a value for a range is a mean over photon energy. The dip is the lowest clear local minimum from 390 to 750 nm, and its place is only rough.", "The lowest plasmon is taken as the first energy at which ε₁ rises through zero with an ε₂ under 2, or under 5 if that zero is sharp. The strongest peak of energy loss can lie far higher. Over 8 eV ε₁ often grazes zero, so the plasmon can be many eV wide, and another zero could have counted. Its energy hasn't been tested against measurement."], "structure": {"cell": {"a": 4.351, "c": 6.26}, "sites": [["Y", "1a", 0, 0, 0], ["Rh", "4i", 0, 0.5, 0.2692], ["Zn", "1d", 0.5, 0.5, 0.5], ["Al", "1b", 0, 0, 0.5], ["Al", "1c", 0.5, 0.5, 0]], "relaxed_in": "r²SCAN", "starting_structure": "a calculated one from the Open Quantum Materials Database"}, "values": {"unscreened_plasma_energy_of_free_electrons_eV": 3.82, "polarisation_of_plasmon_and_onset": "none, as they are those of the mean ε", "lowest_plasmon_eV": 16.5, "interband_onset_eV": null, "reflectance_percent": {"450 nm": 44, "550 nm": 53, "633 nm": 52, "650 nm": 51}, "permittivity_at_633_nm": {"ε1": 4.8, "ε2": 22}, "dip_in_reflectance": {"wavelength_nm": 670, "reflectance_percent": 50}, "interband_ε2": {"0.5 eV": 26, "0.75 eV": 25, "1 eV": 26, "1.25 eV": 26, "1.5 eV": 26, "2 eV": 22, "3 eV": 14, "5 eV": 8.8}, "colour_CIELAB": {"L*": 77, "a*": -2, "b*": 7, "C*": 7}, "sunlight_absorbed_by_an_opaque_piece_percent": 47, "daylight_through_a_10_nm_film_percent": 24, "width_of_hyperbolic_range_eV": 0.0, "absorption_of_a_small_sphere_in_water_um2_per_um3": {"400 to 700 nm": 15, "700 to 1350 nm": 5.1}, "mean_interband_ε2_from_800_to_2500_nm": 26}, "ground_state": {"method": "r²SCAN", "program": "dft", "energy_above_hull_meV_per_atom": 78, "magnetic_order": "none"}, "notes_on_the_results": {"notes": ["The mean ε₁ first rises through zero at 0.71 eV, but with an ε₂ of 29 that is too damped to count as a plasmon. The lowest zero that is sharp, or has little loss, is the plasmon at 16.50 eV.", "The mean ε₂ of the transitions between bands is already over 1 at 0.3 eV, the lowest energy that is looked at, so no onset is given. A clear window, in which it stays under 1 just above the plasmon, is looked for only where the plasmon lies under 5 eV.", "At 633 nm, depending on the polarisation, it reflects 55% across c and 46% along c, a contrast of 9 points.", "The absorption of a small sphere of it in water has no strong, clear peak between 0.5 and 5 eV, but rises to 50 μm² per μm³ by 5 eV. The sphere's plasmon needs ε₁ near −3.5 and a small ε₂.", "From 2.58 eV to 3.33 eV, ε₁ is negative for one polarisation and positive for another, and that is the widest of several such stretches. But to count as hyperbolic it has to be larger in size than ε₂ in both, and no such range is 0.05 eV wide. Within that stretch it comes nearest at 3.10 eV, where ε is 2.5 + 14i across c and −2.5 + 14i along c."]}, "run_times": {"this_property": ["r²SCAN single point with independent-particle optics (8 atoms, 490 k-points, 245-point k-mesh for the optics, 112 bands, k·p interpolation between the k-points): 69 s on 4 vCPUs (AMD EPYC)."]}}